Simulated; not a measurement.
{"series": "The resistivity of foreign atoms between the sites of Cr3Si", "what_changes": "the foreign element", "about": "These values are gathered from the members' own records, and the series may have further members that aren't given here. A pair of members is compared in the methods that have both. The methods disagree on it if two put it in opposite orders, each by more than any stated margin, and it's otherwise too close to tell if one is within that margin. Signs are counted likewise. A percentage is null where the mean size is within the margin. Agreement between methods doesn't show that they're right.", "quantities": [{"quantity": "the added resistivity in the dilute limit, in µΩ·cm per at.%, as a mean over directions", "methods_and_checks": ["The cold residual resistivity of a lone relaxed defect, by plane-wave PAW DFT, with no spin–orbit coupling. This method passed its lab check on elemental metals. The main method differed from the measured residual resistivities of 67 solutes and vacancies, in 12 elemental metals, by 30% on average, where our limit for passing is 35%. The 6 vacancies were off by a factor of 1.6 on average (5 too high), and the 12 solutes in cobalt by a factor of 1.6 on average (11 too low). The worst was a magnetic solute, too low by a factor of 4.9 in r²SCAN, but within a quarter in three other functionals. The main method differed from 6 less certain values, among them Ru's only two, by a factor of 2.3 on average. We found no measurement for Rh, Ir or a compound."], "members": [{"member": "C"}, {"member": "N"}, {"member": "O"}, {"member": "Cl as an extra atom that has pushed Si off its site"}]}]}